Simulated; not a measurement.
{"formula": "Sr2Sc2Sn2O", "space_group": "I4/mmm", "property": "electric field gradients and quadrupole couplings", "method": {"name": "r²SCAN", "program": "dft", "known_error": "In our tests on 74 crystals, 83 quadrupole couplings of various elements lay typically 10% from the measured ones, and within 25% four times in five, though small ones can be far off."}, "notes": ["The gradients are for atoms at rest. Vzz is the tensor's principal value of largest size. A coupling is the size of eQVzz/h, for the isotope's tabulated quadrupole moment Q (Stone, IAEA, INDC(NDS)-0833, 2021).", "Spin–orbit coupling is left out, which can move the gradients at and beside Sn. In our tests it moved some heavy elements' by next to nothing, and Bi's in Bi₂Se₃ by over half."], "caution": "Some of these results are doubtful; see the notes after them.", "structure": {"cell": {"a": 4.55, "c": 17.081}, "sites": [["Sr", "4e", 0, 0, 0.1682], ["Sc", "4c", 0, 0.5, 0], ["Sn", "4e", 0, 0, 0.3793], ["O", "2a", 0, 0, 0]], "relaxed_in": "r²SCAN", "starting_structure": "a calculated one from the Alexandria database"}, "values": {"sites": {"Sr": {"Vzz_1e21_V_per_m2": 2.32, "asymmetry": 0.0, "isotope": "87Sr", "quadrupole_coupling_size_MHz": 17.1, "highest_NQR_line_MHz": 2.85}, "Sc": {"Vzz_1e21_V_per_m2": -0.95, "asymmetry": 0.79, "Vzz_axis": "at right angles to c (towards a neighbouring O)", "isotope": "45Sc", "quadrupole_coupling_size_MHz": 5.07, "highest_NQR_line_MHz": 1.01}, "Sn": {"Vzz_1e21_V_per_m2": -0.15, "asymmetry": 0.0}, "O": {"Vzz_1e21_V_per_m2": -1.14, "asymmetry": 0.0, "isotope": "17O", "quadrupole_coupling_size_MHz": 0.703, "highest_NQR_line_MHz": 0.211}}}, "ground_state": {"method": "r²SCAN", "program": "dft", "energy_above_hull_meV_per_atom": 0, "magnetic_order": "none"}, "notes_on_the_results": {"notes": ["At Sr, Sn and O, a coarser mesh of k-points may change the gradient by up to a quarter, or by 0.04 × 10²¹ V/m² where it is small.", "The remaining notes are on the crystal's structure and ground state.", "The ground state's bands, in r²SCAN, touch or overlap only slightly, and that functional can close a real gap."]}, "run_times": {"this_property": ["r²SCAN single point with electric field gradients (7 atoms, 2,352 k-points): 11 s on 16 vCPUs (AMD EPYC).", "r²SCAN single point with electric field gradients (7 atoms, 1,125 k-points): 22 s on 4 vCPUs (AMD EPYC).", "Together these used 4.4 vCPU-minutes."]}}